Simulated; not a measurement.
{"title": "Selective deposition: binding and first reactions of SiH₃Me [methylsilane] on bare Ge(100), with buckled dimers (p(2×2))", "notation": "A star marks what is bound to the surface. Me is methyl.", "series": [{"series": "Selective deposition: SiH₃Me [methylsilane] on each surface", "what_changes": "the surface"}, {"series": "Selective deposition: each precursor on bare Ge(100), with buckled dimers (p(2×2))", "what_changes": "the precursor"}], "method": {"slab": "The slab was cut from the bulk crystal, with 7 atomic layers and an H-capped back. The lowest 2 layers and their H are held. For this record DFT relaxed all but the 32 held atoms of the slab's 72 (Ge₅₆H₁₆), in a periodic cell of 11.31 by 11.31 Å at 90° (1.28 nm²) that is 27.5 Å high.", "dft": "Plane-wave PAW DFT, with a cutoff of 510 eV (around which the plane waves fade out), a 2×2 mesh of k-points shifted from Γ by 0.5 and 0.5 of a step, Gaussian smearing of 0.01 eV and a dipole correction. Each gas is one molecule in a box, at the same cutoff. Structures were converged on r²SCAN+rVV10's own forces, to 0.03 eV/Å unless a doubt says otherwise, by our optimiser, in which a learned potential only chooses the next point. Each energy is then a single point with a search for lower electronic states, magnetic ones included. The values in HSE06-D3(BJ), optB88-vdW and rev-vdW-DF2 are such single points on r²SCAN+rVV10's structures, and not those methods' own minima or saddles. ωB97M-V was run only where r²SCAN+rVV10 gives the slab a gap of over 1.2 eV in all the states concerned.", "search_for_poses": "Poses of the whole molecule were proposed by the learned potential PET-MAD-S 1.6.0 and another learned potential, from 240 starts and by brief heating. DFT relaxed 6 of the lowest. The bound state is the lowest that stayed whole, of those and of the reactions' own starts, and a lower one may exist.", "search_for_reactions": "The sorts of reaction were chosen by rule, from the molecule's groups and the face's sites. Each was searched with the potential PET-MAD (PET-MAD-S 1.6, learned from r²SCAN without spin), with D3(BJ) added, from many docked starts at a few sites of each kind and from the lowest poses, by climbing from half-made bonds and by driving them. A second search with a learned potential proposed further paths. DFT followed the likeliest paths of the likeliest sorts, going by their tops and by how firmly their products are held. A product is its own path's, and a lower one may lie at another site. A saddle has a negative curvature in DFT, and was followed down on both sides. No barrier was searched for between the gas, the bound state and a path's own start. A lower path, or another reaction altogether, may exist.", "warnings": "The optimiser's points go through the program's interface for dynamics, which can warn of a trajectory's energy whenever the search jumps to an unrelated structure. A real change of electronic state at a given structure shows against its single point, and is then listed as a doubt.", "states": "All of these are r²SCAN+rVV10's, unless a key names another method. An atom's number is its place in the cell, and a bonded neighbour is any atom within about 1.3 times the sum of the covalent radii, which at a saddle can be a mere contact. Energies count from the surface before the step, with any arriving gas far away. An imaginary wavenumber is from DFT's curvature along a direction that the optimiser's model gave, so its size is a lower limit. Bader's charges are left out where their basins were doubtful, and on a slab with covalent bonds between like atoms, where their signs can mislead. Löwdin's are on another scale, and are too positive by the electrons that their orbitals miss, as their mean shows. A slab's gap and edges are those of the whole thin slab at its k-points, surface states and underside included, so they aren't the material's own. Those points omit Γ, so they can overstate even the slab's gap, and serve only to compare states. Where a molecule has no bound empty level, its LUMO is a state of its box. The dipole is the whole cell's, and is positive where its positive end is on top. Lists of vibrations hold the other atoms still, and so can give a smaller imaginary one. Positions are those of the molecule and the atoms that hold it, with the vacuum along +z."}, "known_errors": ["This method's transition states missed our check against measurements: r²SCAN+rVV10 put 18 of 19, mostly of small molecules on silicon and metals, lower against the gas than experiments do, and was off by 0.38 eV on average (76% of their mean size, or 3.7 decades in a rate at 250 °C), and rev-vdW-DF2 by 0.30 eV (59%). A second check judged r²SCAN+rVV10's mean errors by pass marks that we fixed beforehand. Its measurements are mostly of small molecules, and its desorptions mostly of weakly bound ones, near 200 K. The 55 free-energy barriers to desorption from metals were 22% off, mostly too high, which passes, but is no better than guessing one value for all (rev-vdW-DF2 was 30% off, mostly too low, and misses). Without Au and Ag r²SCAN+rVV10's error is 32%, which would miss. The 31 on bare oxides and graphite were 18% off, which passes (rev-vdW-DF2 was 29% off, and misses). The 20 prefactors of desorption were 1.5 decades off, mostly too high, which only just passes, but is no better than guessing one value for all. The 16 free-energy barriers to a first reaction on metals were 26% off, mostly too low, which misses (rev-vdW-DF2 was 26% off, mostly too low, and misses). The 14 free-energy barriers to a layer's decomposition on metals were 51% off, mostly too high, which misses, and is no better than guessing one value for all (rev-vdW-DF2 was 50% off, and misses). The worst was four times too high, in a perfect layer that left its fragments no free site, and 3 more layers gave no value. The 10 chances that a precursor reacts at a collision were 4.2 decades off, too high in 8, which misses, and is no better than guessing one value for all (rev-vdW-DF2 was 4.0 decades off, too high in 8, and misses). About half of those references are our estimates from the dose that saturates a face, whereas the calculation is for its best site. The 12 chances that H₂ or CH₄ reacts at a collision with a metal were 1.6 decades off, too high in 12, which passes (rev-vdW-DF2 was 1.0 decades off, too high in 10, and passes). The 43 full layers' densities were 27% off, which misses. On metals the outcome was right for 42 of 43 molecules that react on heating, and 18 of 27 that leave whole, which misses. Another 5 of its slowest cases hadn't ended. No rate was checked for a precursor of Mo, Ru or Hf, on a native oxide, or for any precursor on a layer.", "In r²SCAN+rVV10, 39 bound states moved by 0.02 eV on average (1% of the binding), and by 0.2 eV at most. The tops of 34 fastest reactions moved by 0.11 eV (11% of the barrier): four were lower by 0.1 to 0.5 eV, and three were higher, the worst by 0.8 and 1.2 eV. Once a slower reaction's top fell by 0.5 eV, which made it the fastest. Both searches share their potentials and their rules for sites, so they can miss the same path.", "Outside the rates, energies are electronic ones, extrapolated to no smearing, with no zero-point, thermal or entropy terms and no spin–orbit coupling. They hold for this slab and coverage, and the slab's size wasn't varied for this case.", "The face is one ideal slab, without steps, defects or impurities other than any that its description names, and it carries one such molecule in each cell.", "These are calculated steps on ideal slabs, and no forecast of whether or where a film grows, even where the methods agree. A rule that we built on such steps called 22 of 50 published cases of selective deposition rightly (44%), where always saying “no selectivity” gets 25."], "doubts": ["The p(2×2) buckling stands in for the real face's closely related c(4×2).", "Scissions were searched for within a row of dimers. One across the trough between two rows is given only if a pose fell that way, and its top might be lower, as one molecule's was by 0.25 eV."], "binding": {"value": {"quantity": "adsorption energy, which is negative where it binds. With its sign turned it's the barrier to desorption, if none lies in the way of adsorption", "eV": {"r²SCAN+rVV10": -0.53, "HSE06-D3(BJ)": -0.64, "optB88-vdW": -0.48, "rev-vdW-DF2": -0.41}, "agreement": "The slab's 4 methods with dispersion agree on the sign, and span 0.23 eV, or 43% of r²SCAN+rVV10's value."}, "relaxed_poses_above_the_lowest_in_r²SCAN+rVV10_eV": "0.00, 0.02, 0.03, 0.03, 0.04, 0.06. These are the relaxations' own energies, before any search for a lower magnetic state.", "held_by": "one of its H, which bridges to the face's Ge", "shortest_distances_Å": {"its H to the face's Ge": 1.92}, "its_most_stretched_bond": "Si–H, by 4%", "states": {"the surface alone": {"bonded_neighbours_Å": {"Ge53": "Ge46 2.44, Ge45 2.44, Ge50 2.53"}, "loewdin_charges_e": {"Ge53": 0.2, "mean of all atoms": 0.03}, "gap_eV": {"r²SCAN+rVV10": 0.42, "HSE06-D3(BJ)": 0.76}, "band_edges_from_the_vacuum_eV": {"r²SCAN+rVV10": {"highest_filled": -5.0, "lowest_empty": -4.58}, "HSE06-D3(BJ)": {"highest_filled": -5.1, "lowest_empty": -4.34}}, "dipole_e_Å": -0.15}, "the free molecule": {"bonded_neighbours_Å": {"Si73": "H74 1.48, H76 1.48, H75 1.48, C77 1.87", "H75": "Si73 1.48"}, "loewdin_charges_e": {"Si73": 0.74, "H75": -0.1, "mean of all atoms": 0.04}, "homo_lumo_gap_eV": {"r²SCAN+rVV10": 8.06, "HSE06-D3(BJ)": 8.33}}, "the bound molecule": {"bonded_neighbours_Å": {"Ge53": "H75 1.92, Ge45 2.46, Ge46 2.46, Ge50 2.57", "Si73": "H74 1.48, H76 1.48, H75 1.54, C77 1.85", "H75": "Si73 1.54, Ge53 1.92"}, "loewdin_charges_e": {"Ge53": 0.18, "Si73": 0.82, "H75": -0.09, "mean of all atoms": 0.03}, "gap_eV": {"r²SCAN+rVV10": 0.5, "HSE06-D3(BJ)": 0.85}, "dipole_e_Å": 0.15}}, "vibrations": {"method": "r²SCAN+rVV10, harmonic, with imaginary wavenumbers written as negative", "moving_atoms": "CH6Si", "zero_point_energy_less_the_reactants_eV": 0.01, "wavenumbers_per_cm": [3117, 3104, 3021, 2245, 2227, 1862, 1431, 1430, 1270, 977, 929, 872, 850, 829, 713, 533, 500, 356, 168, 133, 93, 73, 52, 42]}, "positions_Å": "Ge45 -1.57 4.23 14.02; Ge46 1.44 7.23 14.04; Ge50 -2.41 8.06 15.69; Ge53 -0.67 6.32 14.94; Si73 0.63 4.77 17.41; H74 0.52 3.58 16.54; H75 -0.25 5.86 16.75; H76 -0.05 4.54 18.70; C77 2.35 5.45 17.58; H78 2.79 5.65 16.60; H79 2.35 6.37 18.16; H80 2.98 4.71 18.09"}, "reactions": [{"sort": "scission of its Si–H bond", "equation": "SiH₃Me → SiH₂Me* + H*", "reacting_bonds": {"where_the_path's_search_began": "with the molecule's Si brought to a Ge atom bonded to three Ge, and its H to a Ge atom bonded to three Ge, across the bond between those", "bonds_to_form": ["Si73–Ge52", "H75–Ge49"], "bonds_to_break": ["Si73–H75"], "bonds_free_to_break_or_stay": ["Ge52–Ge49"]}, "outcome": "One saddle was found on the path.", "values": [{"quantity": "barrier, from the bound molecule to the highest saddle", "eV": {"r²SCAN+rVV10": 0.61, "HSE06-D3(BJ)": 0.71, "optB88-vdW": 0.78, "rev-vdW-DF2": 0.71}, "agreement": "The slab's 4 methods with dispersion span 0.17 eV, or 28% of r²SCAN+rVV10's value."}, {"quantity": "energy of the highest saddle, from the reactants apart", "eV": {"r²SCAN+rVV10": 0.09, "HSE06-D3(BJ)": 0.08, "optB88-vdW": 0.3, "rev-vdW-DF2": 0.3}, "agreement": "The slab's 4 methods with dispersion agree on the sign, and span 0.22 eV, about a value near zero."}, {"quantity": "reaction energy with all the products on the surface, from the reactants apart", "eV": {"r²SCAN+rVV10": -1.62, "HSE06-D3(BJ)": -1.7, "optB88-vdW": -1.27, "rev-vdW-DF2": -1.24}, "agreement": "The slab's 4 methods with dispersion agree on the sign, and span 0.46 eV, or 28% of r²SCAN+rVV10's value."}], "states": [{"state": "the path's start", "is": "a minimum", "energy_eV": -0.46, "lengths_Å": {"Si73–Ge52": 3.89, "H75–Ge49": 1.93, "Si73–H75": 1.54, "Ge52–Ge49": 2.57}, "bonded_neighbours_Å": {"Ge49": "H75 1.93, Ge42 2.46, Ge41 2.46, Ge52 2.57", "Ge52": "Ge45 2.53, Ge44 2.53, Ge49 2.57", "Si73": "H76 1.48, H74 1.48, H75 1.54, C77 1.85", "H75": "Si73 1.54, Ge49 1.93"}, "loewdin_charges_e": {"Ge49": 0.18, "Ge52": -0.14, "Si73": 0.82, "H75": -0.1, "mean of all atoms": 0.03}, "gap_eV": {"r²SCAN+rVV10": 0.5, "HSE06-D3(BJ)": 0.85}, "dipole_e_Å": 0.25}, {"state": "the saddle", "is": "a saddle", "energy_eV": 0.09, "lengths_Å": {"Si73–Ge52": 2.73, "H75–Ge49": 1.66, "Si73–H75": 1.8, "Ge52–Ge49": 2.52}, "angles_deg": {"H75–Si73–Ge52": 78, "Ge49–Ge52–Si73": 71, "Si73–H75–Ge49": 124, "Ge52–Ge49–H75": 87}, "imaginary_wavenumber_per_cm": 256, "bonded_neighbours_Å": {"Ge49": "H75 1.66, Ge42 2.46, Ge41 2.46, Ge52 2.52", "Ge52": "Ge45 2.48, Ge44 2.49, Ge49 2.52, Si73 2.73", "Si73": "H76 1.49, H74 1.50, H75 1.80, C77 1.87, Ge52 2.73", "H75": "Ge49 1.66, Si73 1.80"}, "loewdin_charges_e": {"Ge49": 0.12, "Ge52": -0.14, "Si73": 0.77, "H75": -0.06, "mean of all atoms": 0.03}, "gap_eV": {"r²SCAN+rVV10": 0.57, "HSE06-D3(BJ)": 0.92}, "dipole_e_Å": 0.05}, {"state": "the path's end", "is": "a minimum", "energy_eV": -1.62, "lengths_Å": {"Si73–Ge52": 2.38, "H75–Ge49": 1.54, "Si73–H75": 4.06, "Ge52–Ge49": 2.5}, "bonded_neighbours_Å": {"Ge49": "H75 1.54, Ge41 2.46, Ge42 2.46, Ge52 2.50", "Ge52": "Si73 2.38, Ge45 2.46, Ge44 2.46, Ge49 2.50", "Si73": "H74 1.49, H76 1.49, C77 1.87, Ge52 2.38", "H75": "Ge49 1.54"}, "loewdin_charges_e": {"Ge49": 0.08, "Ge52": -0.02, "Si73": 0.64, "H75": -0.02, "mean of all atoms": 0.03}, "gap_eV": {"r²SCAN+rVV10": 0.57, "HSE06-D3(BJ)": 0.93}, "dipole_e_Å": 0.0}], "vibrations_at_its_top": {"method": "r²SCAN+rVV10, harmonic, with imaginary wavenumbers written as negative", "moving_atoms": "CH6Ge2Si", "zero_point_energy_less_the_reactants_eV": -0.04, "wavenumbers_per_cm": [3126, 3092, 3015, 2172, 2118, 1605, 1445, 1435, 1261, 1000, 891, 830, 794, 716, 672, 518, 456, 380, 231, 213, 200, 172, 156, 138, 116, 99, 86, 38, 30, -263]}, "positions_Å": {"the saddle": "Ge41 4.20 4.07 14.04; Ge42 7.23 7.11 14.03; Ge44 7.05 1.53 14.03; Ge45 9.78 4.26 14.03; Ge49 6.23 5.08 14.99; Ge52 7.98 3.33 15.46; Si73 7.17 4.42 17.83; H74 6.49 5.49 18.62; H75 6.10 5.25 16.64; H76 8.60 4.74 18.03; C77 6.49 2.80 18.47; H78 6.30 2.89 19.54; H79 5.54 2.57 17.98; H80 7.18 1.98 18.28", "the path's end": "Ge41 4.26 4.10 14.05; Ge42 7.22 7.05 14.06; Ge44 7.02 1.52 13.97; Ge45 9.80 4.29 13.99; Ge49 6.14 5.17 15.22; Ge52 7.91 3.40 15.28; Si73 8.52 2.56 17.41; H74 8.76 3.70 18.34; H75 5.81 5.50 16.69; H76 9.80 1.81 17.25; C77 7.18 1.43 18.06; H78 7.41 1.08 19.06; H79 6.22 1.94 18.09; H80 7.08 0.55 17.41"}}], "rates": {"about": "Rates are by transition-state theory, from each named method's energies on r²SCAN+rVV10's structures, with a value for each temperature. The spread is the range of the methods' logarithms. rev-vdW-DF2 and optB88-vdW are close kin, so their agreement shows little. Gases are ideal, with their translation, rigid rotation, symmetry number and spin. Calculated vibrations are r²SCAN+rVV10's harmonic ones, of the whole molecule and of the surface's light atoms that it engages. A small imaginary one counts as real, and any under 50 cm⁻¹ is raised to that. Every site is taken to cover 0.2 nm², to match the calculated one, to ignore its neighbours and to trap each molecule that strikes it while it's empty. Desorption follows from that by detailed balance. “At once” marks a constant over kT/h, about 10¹³ s⁻¹, where this theory fails and no spread is given. A reaction's rate is how fast an unreacted site is converted for good, if that were its only reaction. A product can fall back until its by-product leaves, or until a further step uses it up, which is assumed to take a second. Only the time that a site spends unreacted is counted, so a rate can exceed that step's. The rate includes the wait for a molecule, so it can't exceed the collisions, and methods that all reach that limit may still differ on the barrier. Tunnelling, other conformers and a weakly bound molecule's free gliding are left out, so the spread isn't the whole error. These are single steps on an ideal face, and not rates of growth.", "celsius": [150, 250, 350, 450], "gas_pressure_Pa": 10, "log10_collisions_with_a_site_per_second": [4.6, 4.5, 4.5, 4.5], "the_whole_molecule": {"vibrations": "calculated", "entropy_of_adsorption_J_per_mol_K_at_250_C_and_1_bar": -137, "desorption": {"log10_prefactor_per_second_at_250_C": 15.5, "arrhenius_activation_energy_eV_at_250_C": {"r²SCAN+rVV10": 0.44, "rev-vdW-DF2": 0.32, "optB88-vdW": 0.39, "HSE06-D3(BJ)": 0.55}, "log10_rate_constant_per_second": {"r²SCAN+rVV10": [10.2, 11.2, 11.9, 12.3], "rev-vdW-DF2": [11.6, 12.4, 12.9, 13.2], "optB88-vdW": [10.8, 11.7, 12.3, 12.7], "HSE06-D3(BJ)": [8.9, 10.2, 11.0, 11.6], "spread": [2.7, 2.2, 1.9, 1.6]}}, "log10_share_of_sites_taken_if_it_did_not_react": {"r²SCAN+rVV10": [-5.6, -6.7, -7.4, -7.9], "rev-vdW-DF2": [-7.0, -7.8, -8.4, -8.7], "optB88-vdW": [-6.2, -7.2, -7.8, -8.2], "HSE06-D3(BJ)": [-4.3, -5.6, -6.5, -7.1], "spread": [2.7, 2.2, 1.9, 1.6]}}, "reactions": [{"equation": "SiH₃Me → SiH₂Me* + H*", "note": "By r²SCAN+rVV10 at 450 °C its product mostly falls back, so its rate rests on the assumed further step, and would be higher if that is quicker.", "vibrations": "calculated", "over_its_transition_state_from_the_bound_molecule": {"log10_prefactor_per_second_at_250_C": 12.3, "arrhenius_activation_energy_eV_at_250_C": {"r²SCAN+rVV10": 0.58, "rev-vdW-DF2": 0.67, "optB88-vdW": 0.75, "HSE06-D3(BJ)": 0.68}, "log10_rate_constant_per_second": {"r²SCAN+rVV10": [5.5, 6.8, 7.7, 8.3], "rev-vdW-DF2": [4.3, 5.9, 6.9, 7.6], "optB88-vdW": [3.4, 5.1, 6.3, 7.1], "HSE06-D3(BJ)": [4.3, 5.8, 6.8, 7.6], "spread": [2.1, 1.7, 1.4, 1.2]}}, "log10_reverse_rate_constant_per_second": {"r²SCAN+rVV10": [-7.4, -3.6, -1.0, 0.9], "rev-vdW-DF2": [-5.4, -1.9, 0.4, 2.1], "optB88-vdW": [-5.8, -2.3, 0.1, 1.9], "HSE06-D3(BJ)": [-8.2, -4.2, -1.5, 0.4], "spread": [2.8, 2.3, 1.9, 1.7]}, "log10_rate_of_first_reaching_its_product_per_site_per_second": {"r²SCAN+rVV10": [-0.2, 0.1, 0.3, 0.4], "rev-vdW-DF2": [-2.7, -2.0, -1.5, -1.1], "optB88-vdW": [-2.8, -2.0, -1.5, -1.1], "HSE06-D3(BJ)": [-0.1, 0.2, 0.3, 0.5], "spread": [2.7, 2.2, 1.8, 1.6]}, "log10_rate_per_site_per_second": {"r²SCAN+rVV10": [-0.2, 0.1, 0.2, -0.5], "rev-vdW-DF2": [-2.7, -2.0, -2.0, -3.2], "optB88-vdW": [-2.8, -2.0, -1.9, -3.0], "HSE06-D3(BJ)": [-0.1, 0.2, 0.3, -0.1], "spread": [2.7, 2.2, 2.3, 3.1]}}]}, "run_times": ["placing of the adsorbate's starts, by geometry alone: 3 s on 4 vCPUs (AMD EPYC).", "relaxations with a learned potential, and not DFT, 2 runs (80 atoms): 2 to 34 s each on one shared H100.", "anneals by molecular dynamics, and relaxations with a learned potential, and not DFT, 2 runs (80 atoms): 32 to 49 s each on one shared H100.", "search for poses with the learned potential PET-MAD-S 1.6.0 and D3 (80 atoms): 843 s on 16 vCPUs (AMD EPYC).", "r²SCAN+rVV10 relaxation, with the learned potential PET-MAD choosing the steps, 9 runs (72 to 80 atoms): 63 to 239 s each on 16 vCPUs (AMD EPYC, Intel Xeon).", "r²SCAN+rVV10 single point, with a search for lower electronic states, 7 runs (72 to 80 atoms): 146 to 361 s each on 16 vCPUs (AMD EPYC, Intel Xeon).", "r²SCAN+rVV10 relaxation of a molecule in the DFT code, with the learned potential PET-MAD choosing the steps (8 atoms): 48 s on 8 vCPUs (Intel Xeon).", "r²SCAN+rVV10 single point of a molecule in the DFT code, with a search for lower electronic states (8 atoms): 48 s on 8 vCPUs (Intel Xeon).", "search for the step's paths with the learned potential PET-MAD and D3(BJ) (80 atoms): 2,630 s on 16 vCPUs (AMD EPYC).", "first guesses at the step's saddles with the learned potential PET-MAD and D3(BJ) (80 atoms): 284 s on 16 vCPUs (AMD EPYC).", "searches for saddles and their ends with a learned potential, and not DFT, 3 runs (80 atoms): 17 to 118 s each on one shared H100.", "turning groups about their bonds, with no energies: 2 s on 4 vCPUs (AMD EPYC).", "checks of the proposed structures with the learned potential PET-MAD and D3(BJ) (80 atoms): 64 s on 8 vCPUs (AMD EPYC).", "r²SCAN+rVV10 search for saddles and their ends in the DFT code, with the learned potential PET-MAD choosing the steps (80 atoms): 2,111 s on 32 vCPUs (Intel Xeon).", "rev-vdW-DF2 single point of a molecule in the DFT code, with a search for lower electronic states (8 atoms): 67 s on 8 vCPUs (Intel Xeon).", "optB88-vdW single point of a molecule in the DFT code, with a search for lower electronic states (8 atoms): 63 s on 8 vCPUs (Intel Xeon).", "HSE06-D3(BJ) single point of a molecule in the DFT code, with a search for lower electronic states (8 atoms): 83 s on 8 vCPUs (Intel Xeon).", "rev-vdW-DF2 single point, with a search for lower electronic states, 2 runs (72 to 80 atoms): 139 to 168 s each on 16 vCPUs (AMD EPYC).", "optB88-vdW single point, with a search for lower electronic states, 2 runs (72 to 80 atoms): 111 to 114 s each on 16 vCPUs (AMD EPYC).", "HSE06-D3(BJ) single point, with a search for lower electronic states, 2 runs (72 to 80 atoms): 1,126 to 1,510 s each on 16 vCPUs (Intel Xeon).", "rev-vdW-DF2 single points on 3 structures in the DFT code, with a search for lower electronic states (80 atoms): 548 s on 16 vCPUs (AMD EPYC).", "optB88-vdW single points on 3 structures in the DFT code, with a search for lower electronic states (80 atoms): 1,387 s on 16 vCPUs (Intel Xeon).", "HSE06-D3(BJ) single points on 3 structures in the DFT code, with a search for lower electronic states (80 atoms): 2,214 s on 16 vCPUs (AMD EPYC).", "r²SCAN+rVV10 force constants by finite differences in the DFT code, 4 runs (72 to 80 atoms): 632 to 2,823 s each on 16 vCPUs (AMD EPYC, Intel Xeon).", "r²SCAN+rVV10 force constants by finite differences in the DFT code (8 atoms): 513 s on 8 vCPUs (Intel Xeon)."]}